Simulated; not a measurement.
{"formula": "ZrSnS3", "space_group": "Pnma", "property": "relaxed structure and ground state", "method": {"name": "B3LYP", "program": "dft", "in_general": "The crystal is relaxed with density functional theory in a plane-wave PAW code, using B3LYP, a hybrid functional that was fitted to molecules, with a fifth of exact exchange, with spin. DFT starts from a learned potential's guess (PET-MAD or PET-OMat) where that lies near the starting structure, and from the starting structure too where the guess goes far. A few collinear magnetic orders are tried wherever a moment survives, and the relaxation keeps the starting symmetry unless such an order lowers it. All this is at 0 K, for perfectly ordered crystals, without zero-point energy, spin–orbit coupling, a Hubbard U or long-range dispersion forces. Here r²SCAN relaxes each crystal first and searches its magnetic orders. B3LYP then relaxes it again on a coarser k-mesh, and its energy is corrected to the usual mesh by the change that r²SCAN shows between the two. In HSE06, where we tested it, that leaves an error of about 2 meV per atom in an insulator, and up to 20 in a metal. Where both functionals give a crystal no moments and a gap of over 0.15 eV, and r²SCAN shows that the coarser mesh displaces its structure, that is corrected in the same way."}, "caution": "Some of these results are doubtful; see the notes after them.", "structure": {"cell": {"a": 10.031, "b": 3.802, "c": 15.041}, "sites": [["Zr", "4c", 0.1477, 0.25, 0.05], ["Sn", "4c", 0.0826, 0.25, 0.6645], ["S", "4c", 0.016, 0.25, 0.9011], ["S", "4c", 0.1928, 0.25, 0.5017], ["S", "4c", 0.2499, 0.25, 0.2069]], "relaxed_in": "B3LYP", "starting_structure": "a measured one from the Crystallography Open Database", "before_relaxation": {"space_group": "Pnma", "cell": {"a": 9.188, "b": 3.717, "c": 13.839}, "sites": [["Zr", "4c", 0.1638, 0.25, 0.0495], ["Sn", "4c", 0.0367, 0.25, 0.6715], ["S", "4c", 0.0123, 0.25, 0.8924], ["S", "4c", 0.1682, 0.25, 0.4918], ["S", "4c", 0.2742, 0.25, 0.2166]]}}, "values": {"volume_Å3_per_atom": 28.68, "density_g_per_cm3": 3.54, "formation_energy_eV_per_atom": -1.298, "band_gap_eV": 2.45, "least_direct_gap_eV": 2.45, "magnetic_order": "none"}, "measured": ["Measured at 295 K: a = 9.188 Å, b = 3.717 Å and c = 13.839 Å (Meetsma et al., Acta Crystallographica C, 1993; COD 2001131). The relaxed volume is 21.4% larger. In the measured cell, the relaxed fractional coordinates put the farthest atom 0.43 Å from its measured place."], "notes_on_the_results": {"notes": ["Relaxed ZrSnS₃: space group Pnma, 20 atoms in the primitive cell, 28.68 Å³ per atom, 3.54 g/cm³", "Neighbours: Zr has 6 S at 2.57 to 2.62 Å [ZrS₆ octahedron, angles 86 to 94°]. Sn has 3 S (2 at 2.62 and 1 at 2.69 Å) [SnS₃ trigonal pyramid]. S1 has 3 Zr (1 at 2.60 and 2 at 2.62 Å). S2 has 2 Zr at 2.59 Å and 1 Sn at 2.69 Å. S3 has 1 Zr at 2.57 Å and 2 Sn at 2.62 Å. The shortest Zr–Sn distance is 3.73 Å, Zr–Zr 3.80 Å and Sn–Sn 3.80 Å.", "The strongest bonds, judged by their lengths, form chains, and the shortest contact between those is Sn–S at 3.62 Å.", "DFT ends in this structure both from the starting structure and from a learned potential's guess. Those two relaxations were in r²SCAN, from whose result B3LYP went on.", "Formation energy: −1.298 eV per atom, from hcp Zr (space group P6_3/mmc), grey Sn (space group Fd-3m) and orthorhombic S₈ (space group Fddd).", "Magnetism: no moments.", "r²SCAN had relaxed the crystal to 24.98 Å³ per atom.", "Band gap (B3LYP): 2.45 eV, direct, at a point near k = (0.26, 0, 0). On this structure r²SCAN's gap is 1.56 eV, and direct. Here k is in the reciprocal axes of the conventional cell."], "on_the_method": {"caveats": ["Its layers, chains or molecules are all but unbound in this functional, so its volume probably depends on where the relaxation stopped."]}}, "run_times": {"this_calculation": ["r²SCAN single point, 4 runs (20 atoms): from 9 s (10 k-points) to 25 s (20 k-points, spin-polarised) on 4 vCPUs (AMD EPYC), summing to 80 s.", "r²SCAN relaxation, 2 runs (20 atoms): 10 s (20 k-points, 8 steps) and 10 s (72 k-points, 2 steps) on 16 vCPUs (AMD EPYC).", "r²SCAN relaxation, 2 runs (20 atoms, 16 k-points): 22 s (5 steps) and 32 s (6 steps) on 4 vCPUs (AMD EPYC).", "B3LYP relaxation, 2 runs (20 atoms): 67 s (10 k-points, 6 steps) and 92 s (12 k-points, 7 steps) on 16 vCPUs (AMD EPYC).", "r²SCAN single point with band energies, 2 runs (20 atoms, 20 k-points): 9 s (bands at 18 k-points) and 13 s (bands at 46 k-points) on 16 vCPUs.", "r²SCAN single point with band energies (20 atoms, 20 k-points, bands at 7 k-points): 13 s on 4 vCPUs (AMD EPYC).", "B3LYP single point with band energies (20 atoms, 24 k-points, bands at 4 k-points): 47 s on 32 vCPUs (AMD EPYC).", "Together these used 88 vCPU-minutes."]}}